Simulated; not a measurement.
{"formula": "CoSb2S2O4F12", "space_group": "P-1", "property": "effective masses", "method": {"name": "r²SCAN+U+rVV10 without spin–orbit coupling or phonons, as the bare bands' conductivity masses, averaged over each edge's carriers at 300 K", "program": "The DFT code and BoltzTraP2 26.3.1"}, "notes": ["A carrier's mass is the harmonic mean over directions.", "The distance to the next band is the least at one k-point, among the states within 0.1 eV of the edge.", "A density-of-states mass is that of one band with both spins which would hold as many carriers.", "The moments are held in their order, which a real crystal may have lost at 300 K. Another order, even of nearly the same energy, can halve or double a heavy mass.", "Values are capped at 50 mₑ. A heavier mass is only rough, and the interpolation's noise can make it far too light.", "These masses can depend strongly on the U, and with the same U two codes differed by a quarter in one of our tests. Real carriers in such a crystal may hop as small polarons, which are left out.", "Coordinates of k are in the reciprocal axes of the conventional cell.", "The remaining notes are on the crystal's structure and ground state.", "In our tests on five chlorides and bromides, the gap in r²SCAN with a U was up to 1.5 eV too narrow. We have tested no fluoride, whose gap may be several eV too narrow.", "r²SCAN+U+rVV10 can choose the wrong magnetic order, or give one to a crystal that really has none."], "caution": "Some of these results are doubtful; see the notes after them.", "values": {"electron_mass_mₑ": 7.5, "electron_masses_by_direction_mₑ": {"at 42° from the normal to the ab plane": 3.8, "at 31° from the normal to the bc plane": 13, "at 26° from b": 17}, "electron_density_of_states_mass_mₑ": 8.3, "effective_density_of_conduction_states_at_300_K_per_cm3": 6e+20, "conduction_bottom_at": "near k = (0.05, 0.2, −0.07)", "distance_to_the_next_conduction_band_of_its_spin_eV": 0.05, "distance_to_the_conduction_bottom_of_the_other_spin_eV": 0.01, "hole_mass_mₑ": "over 50", "hole_masses_by_direction_mₑ": {"at 7° from the normal to the ac plane": 48, "at 29° from a": "over 50", "at 29° from the normal to the ab plane": "over 50"}, "hole_density_of_states_mass_mₑ": 19, "effective_density_of_valence_states_at_300_K_per_cm3": 2e+21, "valence_top_at": "zone-boundary point k = (0, 0.5, 0)", "distance_to_the_next_valence_band_of_its_spin_eV": 0.07, "distance_to_the_valence_top_of_the_other_spin_eV": 0.07}, "structure": {"cell": {"a": 4.913, "b": 7.674, "c": 8.28, "alpha": 97.99, "beta": 90.69, "gamma": 97.92}, "sites": [["Co", "1a", 0, 0, 0], ["Sb", "2i", 0.4656, 0.7628, 0.2372], ["S", "2i", -0.0266, 0.6781, 0.7018], ["O", "2i", 0.1055, 0.7928, 0.8457], ["O", "2i", 0.2957, 0.2892, 0.3421], ["F", "2i", 0.1957, 0.9133, 0.1896], ["F", "2i", 0.2639, 0.7022, 0.4169], ["F", "2i", 0.2575, 0.5743, 0.0999], ["F", "2i", 0.264, 0.3804, 0.7341], ["F", "2i", 0.3274, 0.0395, 0.6395], ["F", "2i", 0.3522, 0.1632, 0.9553]], "relaxed_in": "r²SCAN+U+rVV10 (U = 2.3 eV on Co)", "starting_structure": "a measured one from the Crystallography Open Database"}, "ground_state": {"method": "r²SCAN+U+rVV10", "program": "dft", "energy_above_hull_meV_per_atom": 20, "magnetic_order": "ferromagnetic", "kind_of_order_is_decided_in_this_method": false}, "notes_on_the_results": {"notes": ["Holes, whose edge lies at the zone-boundary point k = (0, 0.5, 0): 47.5 mₑ at 7° from the normal to the ac plane, 300 at 29° from a and 380 at 29° from the normal to the ab plane, with a harmonic mean of 110. Their density-of-states mass, that of one band with both spins which would hold as many carriers as all their valleys do, is 18.6 mₑ. At the edge's own wavevector, the next band of its spin lies 0.10 eV lower. Among the states within 0.1 eV of the edge, that vertical distance falls to about 0.07 eV. The other spin's edge lies about 0.07 eV lower.", "The remaining notes are on the crystal's structure and ground state.", "Its volume ends 7% smaller than in the measured structure from which it began. The calculation leaves out thermal and zero-point expansion.", "The magnetic order is undecided, since the lowest states are too close to rank with confidence."], "on_the_method": {"known_error": "We have no test on magnets or on bands as narrow as its electrons' and holes', whose masses depend strongly on the functional and the U, and whose real carriers often hop as small polarons."}}, "run_times": {"this_property": ["r²SCAN+U+rVV10 single point with band energies, 6 runs (21 atoms, 160 k-points, spin-polarised): from 85 s (bands at 320 k-points) to 2.4 min (bands at 86 k-points) on 16 vCPUs, summing to 11 min.", "BoltzTraP2, band interpolation and Boltzmann transport (21 atoms, 7 bands, 442 irreducible k-points): 6 s on 4 vCPUs (Intel Xeon).", "Together these used 2.8 vCPU-hours."]}}